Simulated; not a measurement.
{"formula": "GdTaO4", "space_group": "P2/c", "property": "lattice thermal conductivity", "of": {"temperature_K": 300}, "method": {"name": "the phonons' Boltzmann equation with three-phonon, four-phonon and isotope scattering but none by spins, and wave-like tunnelling between branches, on forces from r²SCAN", "program": "The DFT code, phono3py 4.13 and FourPhonon 1.3, with our own scripts for the force constants", "known_error": "In our test of r²SCAN near 300 K on 44 crystals that are bonded in three dimensions, it lay typically 13% above single crystals' measured values and 50% above polycrystals', and one in ten was off by a factor of 2. None of those was a metal or a magnet, or held hydrogen."}, "notes": ["The crystal is taken as perfectly ordered, and any mixing of its elements on one kind of site, as in a solid solution, would usually lower the conductivity, and greatly if their masses differ widely.", "The conductivity is a mean over directions, for the perfect lattice as it is at 0 K, whether or not that survives to this temperature.", "The force constants were fitted to the forces in 118 randomly displaced supercells, with Born charges found by perturbation theory with PBEsol, on the crystal as relaxed in that.", "The forces are those of the antiferromagnetic state that was calculated, at 0 K. Heat that the spins carry is left out, and so is their scattering of phonons. That scattering would lower the lattice's part, above all where the spins are disordered. In our test at 300 K, MnF₂, MnO and MnTe, and NiO and Fe₂O₃ with a U, came out at 0.7 to 1.4 times their measured conductivities, but Cr₂O₃ at 3.4 times.", "The strongest bonds set the cubic forces' share, which says little of a loosely held atom.", "The carriers' medians are weighted by the heat that each mode carries, and that of the free path needn't be the product of the other two. These medians follow whichever modes still carry the heat, so more scattering can raise them.", "Branches are counted from the lowest at each wavevector.", "The phonons' mesh has 729 wavevectors, and a listed mode's share of the heat is that of all its equivalent wavevectors together. The modes nearest Γ also stand for the longer waves that the mesh misses, so their shares, and those of the lowest frequencies, depend on the mesh.", "Tunnelling between branches is in the conductivity, and is left out of the shares of the heat and of the medians. Tunnelling isn't calculated again for any figure in grains, with one isotope or without four-phonon scattering.", "The grains' walls are taken to scatter every phonon.", "The heat capacity and the diffusivity too are the vibrations' alone.", "Wavevectors q are in the reciprocal axes of the conventional cell.", "The values leave out spin–orbit coupling.", "The remaining notes are on the crystal's structure and ground state.", "In a wide-gap oxide of Ti, V, Nb, Ta, Mo or W, the gap in r²SCAN is typically 0 to 15% below the measured edge of absorption, by our tests.", "r²SCAN can choose the wrong magnetic order, or give one to a crystal that really has none."], "values": {"conductivity_W_per_m_K": 7.0, "conductivity_by_axis_W_per_m_K": {"a": 7.8, "b": 5.2, "c": 8.0}, "principal_conductivities_W_per_m_K": [5.2, 7.2, 8.7], "isotopically_pure_conductivity_W_per_m_K": 7.1, "conductivity_in_100_nm_grains_W_per_m_K": 4.7, "lattice_thermal_diffusivity_mm2_per_s": 2.8, "isochoric_heat_capacity_MJ_per_m3_K": 2.52, "heat_carriers": {"median_free_path_nm": 32, "median_speed_km_per_s": 2.7, "median_lifetime_ps": 11, "percent_of_heat_capacity_that_carries_half_the_heat": 1.2}, "frequency_below_which_heat_is_carried_cm-1": {"50%": 63, "90%": 268}, "percent_of_heat_by_frequency_cm-1": {"0 to 50": 36, "50 to 100": 36, "100 to 150": 12, "150 to 200": 3, "200 to 250": 2, "250 to 300": 2, "300 to 350": 2, "350 to 400": 1, "400 to 450": 1, "over 450": 4}, "percent_of_heat_by_branch": {"1": 18, "2": 29, "3": 25, "4": 3, "5": 3, "6": 2, "7 to 36": 20}, "modes_that_carry_the_most_heat": [{"branch": 3, "at": "q = (1/9, 0, 0)", "equivalent_wavevectors": 2, "frequency_cm-1": 43, "speed_km_per_s": 5.8, "lifetime_ps": 65, "percent_of_heat": 4.7}, {"branch": 3, "at": "q = (0, 0, 1/9)", "equivalent_wavevectors": 2, "frequency_cm-1": 41, "speed_km_per_s": 5.8, "lifetime_ps": 62, "percent_of_heat": 4.3}, {"branch": 3, "at": "q = (0, 1/9, 1/9)", "equivalent_wavevectors": 4, "frequency_cm-1": 50, "speed_km_per_s": 5.1, "lifetime_ps": 19, "percent_of_heat": 1.7}, {"branch": 2, "at": "q = (1/9, 1/9, 0)", "equivalent_wavevectors": 4, "frequency_cm-1": 30, "speed_km_per_s": 3.0, "lifetime_ps": 53, "percent_of_heat": 1.7}, {"branch": 2, "at": "q = (1/9, 0, −1/9)", "equivalent_wavevectors": 2, "frequency_cm-1": 29, "speed_km_per_s": 2.9, "lifetime_ps": 99, "percent_of_heat": 1.6}, {"branch": 2, "at": "q = (1/9, 0, 1/9)", "equivalent_wavevectors": 2, "frequency_cm-1": 33, "speed_km_per_s": 3.0, "lifetime_ps": 100, "percent_of_heat": 1.6}, {"branch": 3, "at": "q = (0, 1/9, 0)", "equivalent_wavevectors": 2, "frequency_cm-1": 32, "speed_km_per_s": 4.7, "lifetime_ps": 34, "percent_of_heat": 1.4}, {"branch": 2, "at": "q = (0, 1/9, 0)", "equivalent_wavevectors": 2, "frequency_cm-1": 20, "speed_km_per_s": 3.0, "lifetime_ps": 79, "percent_of_heat": 1.4}], "heat_capacity_weighted_anharmonic_linewidth_percent_of_frequency": 1.8, "cubic_forces_at_classical_thermal_displacements_percent_of_harmonic": 14, "four_phonon_percent_of_heat_carrying_phonons_scattering": 4, "tunnelling_percent_of_conductivity": 4}, "structure": {"cell": {"a": 5.167, "b": 5.515, "c": 5.356, "beta": 96.67}, "sites": [["Gd", "2e", 0, 0.2342, 0.25], ["Ta", "2f", 0.5, 0.6913, 0.25], ["O", "4g", 0.2535, 0.0877, 0.604], ["O", "4g", 0.2713, 0.437, 0.9921]], "relaxed_in": "r²SCAN", "starting_structure": "a calculated one from the Materials Project"}, "ground_state": {"method": "r²SCAN", "program": "dft", "energy_above_hull_meV_per_atom": 0, "magnetic_order": "antiferromagnetic"}, "notes_on_the_results": {"notes": ["The direction of the lowest principal value lies along b.", "The conductivity would be 4% higher without four-phonon scattering, and unchanged in the relaxation-time approximation.", "Our own correction for the longest sound waves, which phono3py's mesh samples poorly, gives 13% of the conductivity.", "A separate calculation of its harmonic spectrum, by frozen waves, found no imaginary mode at its own wavevectors."]}, "run_times": {"this_property": ["Drawing of randomly displaced supercells: 2 s on 4 vCPUs (AMD EPYC).", "r²SCAN single point, 96 runs (spin-polarised): from 11 s (60 atoms, 4 k-points) to 37 s (60 atoms, 12 k-points) on 16 vCPUs, summing to 30 min.", "r²SCAN single point, 26 runs (spin-polarised): from 25 s (36 atoms, 6 k-points) to 39 s (36 atoms, 2×2×2 k-mesh) on 4 vCPUs (AMD EPYC), summing to 13 min.", "PBEsol single point, 2 runs (12 atoms, spin-polarised): 18 s (60 k-points) and 46 s (280 k-points) on 4 vCPUs (AMD EPYC).", "PBEsol relaxation (12 atoms, 60 k-points, spin-polarised, 7 steps): 28 s on 4 vCPUs (AMD EPYC).", "PBEsol single point with band energies, 3 runs (12 atoms, 280 k-points, spin-polarised): from 9 s (bands at 10 k-points) to 24 s (bands at 148 k-points) on 16 vCPUs (AMD EPYC), summing to 49 s.", "PBEsol DFPT permittivity and Born charges with their ground state (12 atoms, 72 k-points, 288-point k-mesh for the field's response in a reduced basis, spin-polarised): 1.8 min on 16 vCPUs (AMD EPYC).", "phono3py and FourPhonon, phonon Boltzmann transport with three-phonon scattering and randomly sampled four-phonon processes, after a fit of force constants to given forces (12 atoms, 729 three-phonon q-points): 6.1 min on 16 vCPUs (AMD EPYC).", "Together these used 11 vCPU-hours."]}}